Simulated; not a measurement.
{"formula": "NaLiTi3O7", "space_group": "Fmmm", "property": "spin–orbit splittings at the band edges", "method": {"name": "r²SCAN with spin–orbit coupling", "program": "dft", "known_error": "In our tests on 11 semiconductors with no atom heavier than tellurium, r²SCAN's split-off energies were typically 5% under the measured ones (in Carrier and Wei, arXiv:cond-mat/0403409), while its gaps are usually too narrow, and its spin splittings have had only one test against measurement (Sakano et al., arXiv:1205.3005)."}, "notes": ["The bands, and so the gap, were made self-consistent with spin–orbit coupling, with no atom moved.", "The crystal has an inversion, which with time reversal keeps every level twofold, so no band's spins are split.", "Coordinates of k are in the reciprocal axes of the conventional cell.", "The remaining notes are on the crystal's structure and ground state.", "In a wide-gap oxide of Ti, V, Nb, Ta, Mo or W, the gap in r²SCAN is typically 0 to 15% below the measured edge of absorption, by our tests."], "values": {"r²SCAN_gap_without_the_coupling_eV": 3.14, "r²SCAN_gap_with_the_coupling_eV": 3.14, "valence_top_at": "zone-boundary point k = (0, 1, 0)", "conduction_bottom_at": "Γ", "valence_spin_splitting_meV": 0, "valence_spin_splitting_coefficient_α_eV_Å": 0, "conduction_spin_splitting_meV": 0, "conduction_spin_splitting_coefficient_α_eV_Å": 0}, "structure": {"cell": {"a": 5.714, "b": 11.212, "c": 16.467}, "sites": [["Na", "8h", 0, 0.1296, 0], ["Li", "8i", 0, 0, 0.1833], ["Ti", "8f", 0.25, 0.25, 0.25], ["Ti", "16m", 0, 0.1272, 0.3913], ["O", "8h", 0, 0.3334, 0], ["O", "16j", 0.25, 0.25, 0.1317], ["O", "16m", 0, 0.134, 0.2638], ["O", "16n", 0.2238, 0, 0.3938]], "relaxed_in": "r²SCAN", "starting_structure": "a calculated one from the Materials Project"}, "ground_state": {"method": "r²SCAN", "program": "dft", "energy_above_hull_meV_per_atom": 0, "magnetic_order": "none"}, "notes_on_the_results": {"notes": ["Without the coupling, neither edge is a threefold level that lies clear of the other bands, so no split-off energy is given."]}, "run_times": {"this_property": ["r²SCAN+SOC single point with band energies (24 atoms, 32 k-points, with a search for the band edges over many further k-points): 14 s on 16 vCPUs (AMD EPYC)."]}}